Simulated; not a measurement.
{"formula": "BaSeF6", "space_group": "R-3m", "property": "Seebeck coefficient against doping and temperature", "of": {"carriers": "holes"}, "method": {"name": "Boltzmann equation at a constant relaxation time, on HSE06's bands with spin–orbit coupling, as our own script fitted them to its levels and r²SCAN's", "program": "The DFT code and BoltzTraP2 26.3.1", "known_error": "In our only tests with gaps over 1 eV in r²SCAN, on three oxides and TiCoSb, whose gaps reach 2.2 eV, it fell short of all 14 measured coefficients, typically by a third."}, "notes": ["BoltzTraP2 interpolated the bands from 158 k-points that symmetry leaves distinct, and misses further points near the edges by about 1 meV.", "Each mass is that of one parabolic band with as many holes and the same conductivity or Seebeck coefficient.", "The values without an axis are for grains of all orientations side by side.", "While one sign of carrier conducts, the coefficient depends on how the relaxation time changes with energy, and not on its length. The second set of values has scattering in proportion to the density of states, which in doped crystals missed measurements by more, nearly always falling short, and sometimes had the wrong sign.", "Doping only moves the Fermi level in the static crystal's bands, which is crude at 10²¹ per cm³. Phonon drag and polarons are left out, and whether the crystal can be so doped or so heated isn't calculated.", "The remaining notes are on the crystal's structure and ground state.", "The gap of a halide in r²SCAN is typically 25 to 35% too narrow, by our tests."], "caution": "Some of these results are doubtful; see the notes after them.", "structure": {"cell": {"a": 7.506, "c": 7.316}, "sites": [["Ba", "3a", 0, 0, 0], ["Se", "3b", 0, 0, 0.5], ["F", "18h", 0.1176, 0.8824, 0.6639]], "relaxed_in": "r²SCAN", "starting_structure": "a calculated one from the Alexandria database"}, "values": {"net_doping_per_cm3": [1e+18, 1e+19, 1e+20, 1e+21], "seebeck_coefficient_microvolt_per_K": {"300 K": [675, 477, 283, 116], "600 K": [762, 564, 366, 176], "900 K": [798, 600, 402, 205]}, "seebeck_coefficient_with_scattering_by_density_of_states_microvolt_per_K": {"300 K": [611, 414, 222, 68], "600 K": [706, 508, 311, 130], "900 K": [760, 561, 364, 175]}, "seebeck_coefficient_by_axis_microvolt_per_K": {"a": {"300 K": [684, 486, 292, 124], "600 K": [769, 571, 374, 181], "900 K": [803, 604, 406, 208]}, "c": {"300 K": [668, 470, 276, 110], "600 K": [756, 558, 360, 172], "900 K": [794, 596, 398, 202]}}, "conductivity_over_relaxation_time_1e18_per_ohm_m_s": {"300 K": [0.013, 0.13, 1.3, 12], "600 K": [0.011, 0.11, 1.1, 10], "900 K": [0.0092, 0.092, 0.91, 8.5]}, "conductivity_over_relaxation_time_by_axis_1e18_per_ohm_m_s": {"a": {"300 K": [0.0081, 0.081, 0.81, 7.9], "600 K": [0.0074, 0.074, 0.73, 7.0], "900 K": [0.0063, 0.063, 0.63, 5.9]}, "c": {"300 K": [0.023, 0.23, 2.2, 20], "600 K": [0.018, 0.18, 1.8, 16], "900 K": [0.015, 0.15, 1.5, 14]}}, "fermi_level_below_the_valence_band_top_eV": {"300 K": [-0.14, -0.08, -0.01, 0.08], "600 K": [-0.34, -0.22, -0.1, 0.04], "900 K": [-0.56, -0.38, -0.2, 0.0]}, "conductivity_mass_in_electron_masses": {"300 K": [2.2, 2.2, 2.2, 2.4], "600 K": [2.6, 2.6, 2.6, 2.8], "900 K": [3.1, 3.1, 3.1, 3.3]}, "seebeck_mass_in_electron_masses": {"300 K": [4.1, 4.1, 4.1, 4.3], "600 K": [4.0, 4.0, 4.0, 3.9], "900 K": [3.5, 3.5, 3.5, 3.3]}, "highest_power_factor_over_relaxation_time_1e10_W_per_m_K2_s": {"300 K": 16, "600 K": 31, "900 K": 36}, "doping_at_that_power_factor_per_cm3": {"300 K": 8e+20, "600 K": 1e+21, "900 K": 1e+21}, "seebeck_coefficient_at_that_power_factor_microvolt_per_K": {"300 K": 133, "600 K": 176, "900 K": 205}, "gap_of_these_bands_eV": 5.36}, "ground_state": {"method": "r²SCAN", "program": "dft", "energy_above_hull_meV_per_atom": 44, "magnetic_order": "none"}, "notes_on_the_results": {"notes": ["The bands are r²SCAN's, corrected by a fit to HSE06's own levels at 52 k-points. Near the edges the fit misses a point that is left out of it by about 1 meV, on average.", "The bands have a gap of 5.36 eV, against a gap of 4.38 eV in r²SCAN with spin–orbit coupling.", "Within 0.3 eV of their top, the valence bands have maxima at a point near k = (0.01, 0, 0.81) (2 valleys). Here k is in the reciprocal axes of the conventional cell. Valleys with a barrier of under 15 meV between them count as one.", "The highest power factor is sought among the dopings of 10¹⁷ to 10²¹ per cm³ that give the coefficient the carriers' own sign, and leave the Fermi level within 0.5 eV of the gap. At 600 and 900 K it is still rising at one of those limits."]}, "run_times": {"this_property": ["r²SCAN+SOC single point with band energies, 2 runs (8 atoms, 100 k-points): 13 s (bands at 40 k-points) and 13 s (bands at 135 k-points) on 16 vCPUs.", "r²SCAN+SOC single point with band energies, 2 runs (8 atoms, 100 k-points): 16 s (bands at 11 k-points) and 20 s (bands at 12 k-points) on 4 vCPUs (Intel Xeon).", "Gaussian-process model of a hybrid's correction to the bands, 3 runs: 1 to 2 s each on 4 vCPUs (AMD EPYC), summing to 5 s.", "HSE06+SOC single point with band energies, 2 runs (8 atoms, 54 k-points, light settings): 94 s (bands at 18 k-points) and 1.7 min (bands at 22 k-points) on 16 vCPUs (Intel Xeon).", "BoltzTraP2, band interpolation and Boltzmann transport (8 atoms, 4 bands, 158 irreducible k-points): 5 s on 4 vCPUs (AMD EPYC).", "BoltzTraP2, band interpolation and search for valleys (8 atoms, 4 bands, 158 irreducible k-points): 4 s on 4 vCPUs (AMD EPYC).", "Together these used 62 vCPU-minutes."]}}